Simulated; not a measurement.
{"formula": "HgIn4Se3", "space_group": "Pmn2_1", "property": "Bader charges", "method": {"name": "r²SCAN+rVV10, with Bader's analysis of the density", "program": "our DFT code", "known_error": "In our tests on over 100 crystals, our DFT code's and VASP's mean charges of an element differed by 0.01 e in the median, and by about 0.3 e at most, in perchlorates, where our DFT code's match a calculation with all the electrons."}, "notes": ["Sites are numbered by element in the order of the structure's list, and are given only where an element's atoms differ by 0.05 e or more.", "A Bader charge is not an oxidation state: in a salt it's usually smaller, and in an alloy it also counts how the atoms share the space.", "Our own script averages the atoms' charges, and gives any maximum of the density on a bond between two like atoms of a non-metal or metalloid to those atoms.", "Electrons between the atoms, as in an electride, count as an atom's unless the density has a maximum there.", "The values leave out spin–orbit coupling."], "caution": "The crystal's structure or ground state is in some doubt; see the notes after the results.", "values": {"mean_charges_e": {"Hg": -0.51, "In": 0.8, "Se": -0.9}, "charges_of_unlike_sites_e": {"In1": 0.71, "In2": 0.86, "In3": 0.82}, "mean_basin_volumes_Å3": {"Hg": 36.6, "In": 27.1, "Se": 37.6}}, "structure": {"cell": {"a": 9.119, "b": 8.086, "c": 6.993}, "sites": [["Hg", "2a", 0, 0.1376, 0], ["In", "2a", 0, 0.1514, 0.3995], ["In", "2a", 0, 0.8123, 0.9305], ["In", "4b", 0.2366, 0.3299, 0.9349], ["Se", "2a", 0, 0.7909, 0.5424], ["Se", "4b", 0.2468, 0.6503, 0.0407]], "relaxed_in": "r²SCAN+rVV10", "starting_structure": "a calculated one from the Alexandria database"}, "ground_state": {"method": "r²SCAN+rVV10", "program": "our DFT code", "energy_above_hull_meV_per_atom": 124, "magnetic_order": "none"}, "notes_on_the_results": {"notes": ["The remaining notes are on the crystal's structure and ground state.", "The ground state's bands, in r²SCAN+rVV10, touch or overlap only slightly, and that functional can close a real gap."]}, "run_times": {"this_property": ["Our DFT code, r²SCAN+rVV10 single point with Bader charges (16 atoms, 180 k-points): 41 s on 16 vCPUs (AMD EPYC)."]}}